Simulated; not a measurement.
{"formula": "Ti3AlN", "space_group": "Pm-3m", "property": "a calculation that gave no result", "of": {"calculation": "a core-hole calculation", "settings": {"element": "Al", "functional": "hse06"}}, "method": {"name": "a core-hole calculation in HSE06, for the crystal as relaxed in r²SCAN", "program": "dft"}, "notes": ["The remaining notes are on the crystal's structure and ground state.", "A real form can lie above another if it is made at high pressure or temperature. DFT can also misrank two forms, as r²SCAN puts rutile above anatase, and hcp Co above bcc."], "structure": {"cell": {"a": 4.111}, "sites": [["Ti", "3c", 0, 0.5, 0.5], ["Al", "1a", 0, 0, 0], ["N", "1b", 0.5, 0.5, 0.5]], "relaxed_in": "r²SCAN", "starting_structure": "a calculated one from the Materials Project"}, "ground_state": {"method": "r²SCAN", "program": "dft", "energy_above_hull_meV_per_atom": 55, "magnetic_order": "none"}, "notes_on_the_results": {"notes": ["The DFT code gave no binding energy, since with the hole the supercell's moments or occupations changed by more than it allows for a hole.", "The remaining notes are on the crystal's structure and ground state.", "The crystal lies 55 meV per atom above another structure of this formula, one built by analogy with a form of Hf₃AlN, in space group Cmcm."]}, "run_times": {"this_calculation": ["HSE06 single point (5 atoms, 432 k-points): 17 s on 16 vCPUs (AMD EPYC).", "HSE06 ΔSCF core-level binding energy from a ground state and a spin-polarised core-hole run, with its final state rejected (40 atoms, 54 k-points): 30 min on 16 vCPUs (AMD EPYC).", "Together these used 7.9 vCPU-hours."]}}